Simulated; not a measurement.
{"material": "amorphous B₅₅C₂₈N₁₇ at 2.530 g/cm³", "nominal_atomic_percent": {"B": 55.0, "C": 28.0, "N": 17.0}, "how_its_cells_were_made": "Learned potentials (NEPs) cooled 6 melts of about 100 atoms (starting temperature 3600 to 4200 K) at 7.9 to 140 K/ps, at the stated density. Of several coolings of each, the amorphous one of lowest energy was annealed by the learned potential PET-MAD. The amorphous ones were 6 from NEP89. VASP, in r²SCAN+rVV10 without spin, then relaxed each glass's atoms at 0 K. Springs hindered gas molecules from forming while it was hot. The density is an input. So fast a quench leaves far more dangling bonds than a real film has, and the composition may really crystallise or unmix.", "cell": "Number 4 of 6. One cell's values scatter about the glass's.", "atoms_in_the_cell": {"B": 55, "C": 28, "N": 17}, "structure": {"method": "A learned potential's quench, last relaxed in r²SCAN+rVV10 by our DFT code.", "cubic_cell_side_angstrom": 9.155, "positions_angstrom": {"B": [[1.73, 8.64, 7.89], [4.36, 2.74, 8.13], [4.33, 2.27, 1.65], [2.5, 8.77, 1.2], [1.11, 4.59, 7.84], [3.62, 7.83, 7.46], [7.73, 0.02, 3.57], [7.6, 4.38, 0.44], [5.42, 7.29, 3.46], [8.56, 8.33, 6.98], [1.83, 3.39, 1.36], [5.62, 3.48, 5.04], [6.24, 2.09, 7.95], [3.87, 4.95, 1.5], [7.15, 7.91, 5.69], [4.95, 6.62, 6.01], [5.69, 4.6, 7.26], [4.19, 5.43, 4.33], [0.04, 5.72, 1.83], [2.67, 2.79, 8.55], [6.47, 0.27, 7.63], [7.98, 2.22, 4.63], [4.68, 7.36, 1.09], [4.25, 0.31, 2.56], [9.07, 5.84, 8.33], [7.87, 7.34, 8.22], [6.32, 1.09, 5.33], [7.42, 7.72, 1.86], [7.83, 3.73, 6.74], [0.13, 1.52, 6.99], [3.81, 0.61, 9.06], [9.01, 6.81, 4.23], [2.21, 6.44, 0.02], [8.88, 6.66, 6.84], [0.83, 1.93, 3.16], [3.11, 1.16, 6.69], [0.81, 1.18, 0.38], [2.43, 1.53, 4.14], [6.79, 5.64, 5.27], [0.32, 7.87, 0.55], [3.08, 3.27, 3.65], [3.82, 8.64, 5.06], [3.02, 3.83, 6.05], [2.18, 0.92, 2.53], [0.29, 3.22, 8.63], [6.48, 2.19, 2.82], [1.98, 5.37, 3.14], [1.27, 6.09, 6.98], [4.33, 6.56, 8.32], [6.46, 5.57, 1.92], [3.07, 7.55, 3.36], [0.69, 8.18, 3.2], [0.93, 3.51, 5.44], [1.38, 8.84, 5.48], [7.39, 0.51, 0.82]], "C": [[3.25, 2.68, 7.08], [5.55, 6.2, 4.58], [1.62, 2.89, 4.23], [5.69, 3.05, 1.81], [4.38, 8.38, 3.65], [3.67, 6.15, 0.58], [4.14, 8.84, 1.06], [7.36, 1.06, 2.35], [6.96, 8.11, 7.21], [6.01, 7.05, 2.01], [3.6, 1.7, 2.89], [8.42, 4.29, 8.17], [5.35, 4.5, 1.7], [3.76, 2.11, 0.23], [8.54, 1.43, 3.46], [2.74, 0.57, 5.32], [8.01, 6.56, 5.46], [8.01, 8.21, 0.5], [8.68, 2.69, 5.96], [0.72, 6.35, 0.55], [1.29, 1.95, 1.64], [0.63, 0.05, 6.79], [4.11, 3.94, 4.77], [5.7, 3.48, 8.31], [6.16, 3.76, 0.55], [1.64, 4.61, 6.34], [2.01, 8.36, 2.53], [1.66, 3.8, 9.05]], "N": [[6.05, 1.31, 6.7], [2.18, 7.12, 7.78], [7.85, 5.16, 1.61], [0.61, 5.75, 3.17], [6.54, 4.3, 6.03], [4.99, 5.81, 7.25], [0.89, 7.87, 4.59], [1.35, 8.93, 0.19], [8.37, 7.88, 3.05], [3.06, 6.14, 3.73], [6.88, 9.03, 4.81], [4.13, 7.73, 6.09], [6.61, 1.03, 8.86], [3.24, 0.14, 7.78], [6.4, 2.36, 4.4], [0.18, 1.83, 8.41], [2.69, 4.23, 2.29]]}}, "density": {"method": "It's an input.", "g_per_cm3": 2.53}, "pressure": {"method": "The static pressure at that density, in r²SCAN+rVV10 by our DFT code.", "known_error": "It was within 1.5 GPa of VASP's in 19 films. It depends on the quench, and isn't a prediction of a deposited film's stress.", "gpa": 4.0}, "thermal_conductivity": {"method": "Calculated by the harmonic theory of Allen and Feldman, in r²SCAN+rVV10 without spin, by our plane-wave PAW DFT code. That relaxed the cell's atoms again at its volume, to 0.003 eV/Å, and found its force constants by perturbation theory, at 500 eV and the k-point (¼, ¼, ¼). They were interpolated to 4×4×4 wavevectors, with the long-ranged forces of the Born charges. A mode's diffusivity sums its couplings to the others by the heat flux, and we gave that sum's delta function a Gaussian's standard deviation of 2.4 meV, which is four spacings of the lower half of the modes. The modes have Bose–Einstein statistics, and the structure is frozen at every temperature. Anharmonicity, the long free paths of sound waves, any electrons' heat and a film's interfaces are left out.", "known_error": "It failed its check, and can read far too low. For 17 films of silicon nitride, silicon and carbon at room temperature, it gave a median 0.7 of the measured value, and 0.4 to 1.0 for eight in ten. It told them apart no better than one constant does. Hydrogenated silicon came out at a third of the measured value, and a bulk diamond-like carbon at under a tenth. Three carbon films read 0.8 to 1.5 at room temperature, and 0.4 to 0.9 at 100 K.", "cautions": ["Some of these results are doubtful; see the notes after them."], "at_300_k_w_per_m_k": 1.86, "along_x_y_and_z_at_300_k_w_per_m_k": [1.66, 1.83, 2.09], "by_temperature_w_per_m_k": {"100 K": 0.457, "150 K": 0.849, "200 K": 1.24, "250 K": 1.58, "300 K": 1.86, "400 K": 2.27, "500 K": 2.54, "600 K": 2.71}, "notes_on_the_results": {"cautions": ["In this cell, halving or doubling the Gaussian changes the value at 100 K by 29%."]}}, "dielectric_response": {"method": "Perturbation theory in r²SCAN+rVV10 by our DFT code, on a shifted 2×2×2 mesh, with the ions' part from the harmonic modes at Γ. One soft mode can dominate that part in a cell.", "known_error": "These weren't checked against measurements, and defect levels in a quenched cell's gap can inflate them. In 16 cells the electronic constant was a median 7% above that of a method in VASP, and the static one 11%.", "electronic_dielectric_constant": 7.34, "static_dielectric_constant": 10.3, "mean_born_charges_e": {"B": 1.68, "C": -1.9, "N": -2.31}}, "run_times": ["r²SCAN+rVV10 relaxation, perturbation theory with a field and Allen–Feldman sums in our DFT code (100 atoms): 437 s on 16 vCPUs (AMD EPYC)."]}